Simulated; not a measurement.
{"formula": "NiPdPt2", "space_group": "P4/mmm", "property": "magnetic ground state among collinear orders", "method": {"name": "r²SCAN", "program": "dft", "known_error": "On metals of V to Ni other than oxides and halides in our tests, it told rightly whether a magnet has a net moment or is an antiferromagnet in 82 of 96, made strong magnets' net moments 14% too large on average, and gave moments to 13 of 22 that have no magnetic order. Its competing phases and elements may have used any of our builds. Put on one zero, their energies agreed within 0.13 meV per atom in nine of ten, but about one magnetic run in fifty ended in another state."}, "notes": ["The moments are spins alone, and a site's is that within a sphere whose radius is about 0.4 of its atom's shortest bond.", "The values with spin–orbit coupling rest on a further run, with no atom moved and the spins started along c. All the others leave it out.", "Moments that are too large can reverse the polarisation's sign, as they do in iron.", "In our tests r²SCAN made most magnetic metals' net moments too large, a few by over half. A weak moment can be several times too large, and even a large one may not be real."], "caution": "Some of these results are doubtful; see the notes after them.", "structure": {"cell": {"a": 2.739, "c": 7.534}, "sites": [["Ni", "1a", 0, 0, 0], ["Pd", "1b", 0, 0, 0.5], ["Pt", "2h", 0.5, 0.5, 0.2294]], "relaxed_in": "r²SCAN", "starting_structure": "a calculated one from the Alexandria database"}, "values": {"magnetic_order": "ferromagnetic", "kind_of_order_is_decided_in_this_method": true, "net_moment_μB_per_formula_unit": 2.06, "magnetisation_T": 0.43, "site_moments_μB": {"Ni": 1.11, "Pd": 0.28, "Pt": 0.39}, "spin_polarisation_at_fermi_level_percent": -44, "with_spin_orbit": {"sizes_of_spin_moments_μB": {"Ni": 1.07, "Pd": 0.25, "Pt": 0.36}, "net_spin_moment_μB_per_formula_unit": 1.93}, "without_it_on_the_same_k_points": {"sizes_of_spin_moments_μB": {"Ni": 1.11, "Pd": 0.28, "Pt": 0.38}, "net_spin_moment_μB_per_formula_unit": 2.05}, "list_of_orders": [{"order": "parallel spins", "energy_meV_per_magnetic_atom": 0}, {"order": "spins opposed in none of the Ni–Ni pairs at 2.74 Å and half at 7.54 Å", "energy_meV_per_magnetic_atom": 3.6}, {"order": "spins opposed in none of the Ni–Ni pairs at 2.74 Å and all at 7.54 Å", "energy_meV_per_magnetic_atom": 21}, {"order": "spins opposed in all of the Ni–Ni pairs at 2.74 Å and none at 7.54 Å", "energy_meV_per_magnetic_atom": 55}]}, "ground_state": {"method": "r²SCAN", "program": "dft", "energy_above_hull_meV_per_atom": 0}, "notes_on_the_results": {"notes": ["By their coarse meshes of k-points, the list's energies can be several meV off.", "The polarisation is averaged over about 0.1 eV, and is negative since it favours the minority spin.", "This is the lowest state found from 12 collinear starts. The list's distances and energies, per Ni, are from rougher runs with fewer k-points, on the structure relaxed from parallel spins. With the two compared states relaxed and with the full k-points, the best other state of short period (spins opposed in none of the pairs at 2.74 Å and all at 7.54 Å) lies 30 meV per Ni higher. An order that turns over less often, as with two layers up and two down, or unevenly, as with one spin in four, lies closer to parallel spins, at +14.4 meV per Ni with the full k-points, but isn't counted as the best other state. The list leaves out further states, from +71 up."]}}